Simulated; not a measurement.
{"formula": "Fr2LiAl3F12", "space_group": "R-3m", "property": "spin–orbit splittings at the band edges", "method": {"name": "r²SCAN with spin–orbit coupling", "program": "dft", "known_error": "In our tests on 11 semiconductors with no atom heavier than tellurium, r²SCAN's split-off energies were typically 5% under the measured ones (in Carrier and Wei, arXiv:cond-mat/0403409), while its gaps are usually too narrow, and its spin splittings have had only one test against measurement (Sakano et al., arXiv:1205.3005)."}, "notes": ["The bands, and so the gap, were made self-consistent with spin–orbit coupling, with no atom moved.", "The crystal has an inversion, which with time reversal keeps every level twofold, so no band's spins are split.", "The remaining notes are on the crystal's structure and ground state.", "Nearly all the compounds of Fr from which the hull is built are copies of like elements' compounds, so a missing competing phase is likelier than usual.", "The gap of a halide in r²SCAN is typically 25 to 35% too narrow, by our tests.", "With spin–orbit coupling a gap in r²SCAN is usually too narrow, so it needn't be nearer the real one than the gap without."], "structure": {"cell": {"a": 6.999, "c": 17.678}, "sites": [["Fr", "6c", 0, 0, 0.3733], ["Li", "3a", 0, 0, 0], ["Al", "9d", 0.5, 0, 0.5], ["F", "18h", 0.1249, 0.8751, 0.1821], ["F", "18h", 0.1375, 0.8625, 0.9306]], "relaxed_in": "r²SCAN", "starting_structure": "a guess, made by putting other elements into another crystal's structure, with its cell estimated from like compounds, by learned potentials and a fit to DFT's volumes"}, "values": {"r²SCAN_gap_without_the_coupling_eV": 8.02, "r²SCAN_gap_with_the_coupling_eV": 7.89, "valence_top_at": "Γ", "conduction_bottom_at": "Γ", "valence_spin_splitting_meV": 0, "valence_spin_splitting_coefficient_α_eV_Å": 0, "conduction_spin_splitting_meV": 0, "conduction_spin_splitting_coefficient_α_eV_Å": 0}, "ground_state": {"method": "r²SCAN", "program": "dft", "energy_above_hull_meV_per_atom": 0, "magnetic_order": "none"}, "notes_on_the_results": {"notes": ["Without the coupling, neither edge is a threefold level that lies clear of the other bands, so no split-off energy is given."]}, "run_times": {"this_property": ["r²SCAN+SOC single point with band energies (18 atoms, 50 k-points, with a search for the band edges over many further k-points): 78 s on 16 vCPUs (AMD EPYC)."]}}